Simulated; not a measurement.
{"formula": "ZrO2", "space_group": "P4_2/nmc", "property": "point defect", "of": {"defect": "Tb on Zr's site"}, "method": {"name": "HSE06 supercell at one k-point, with the atoms relaxed from where r²SCAN left them after a search in PBEsol, and corrected for its size, with r²SCAN's changes of energy in a larger supercell of 144 atoms, with the 4f electrons of Tb held in the core, as many as Tb³⁺ has", "program": "VASP 6.6.1, with our DFT code for the band gap and the permittivities, and pydefect 0.10.1 for the correction", "known_error": "This sort of defect wasn't checked systematically, but donors' levels deeper than 0.1 eV were 0.3 eV from measured ones on average, and anion vacancies' 0.5 eV; any level at which the 4f shell of Tb gains or loses an electron is missing, and so is any charge that needs one; those tests had no larger supercell and no relaxation in the hybrid."}, "notes": ["Charges from +1 to −1 were calculated, in a supercell of 60 atoms whose images lie 9.6 Å apart. There, at one mean-value k-point, away from Γ, VASP relaxed eleven defect structures with PBEsol, and then, with r²SCAN, the best at each charge that the defect held. A relaxation stops, often at its first step in the second functional, once it is predicted to gain under 4 meV more in the first or 8 meV in the second, and that gain is counted. One that runs out of steps may have up to 50 meV left. The size correction (after Kumagai and Oba) uses a static permittivity of 18 to 75 by axis.", "The 4f electrons of Tb are held in the core, so any band edge, level or trapping that they would bring is left out.", "This Tb has no valence electron left to give once the defect's charge is −1, so at +1 the further holes are on the host's atoms, some of which may have formed a new bond. Only the nearest neighbours are listed, so longer bonds may be left out.", "The remaining notes are on the crystal's structure and ground state.", "The gap in r²SCAN is typically 20 to 30% too narrow, by our tests."], "caution": "Some of these results are doubtful; see the notes after them.", "structure": {"origin_choice": 2, "cell": {"a": 3.601, "c": 5.228}, "sites": [["Zr", "2a", 0.75, 0.25, 0.75], ["O", "4d", 0.25, 0.25, 0.0532]], "relaxed_in": "r²SCAN", "starting_structure": "a calculated one from the Materials Project"}, "values": {"host_band_gap_eV": 5.72, "stable_charges": [1, -1], "transition_levels": [{"charges": "+1/-1", "above_valence_band_eV": 1.24, "below_conduction_band_eV": 4.48}]}, "ground_state": {"method": "r²SCAN", "program": "our DFT code", "energy_above_hull_meV_per_atom": 27, "magnetic_order": "none"}, "notes_on_the_results": {"notes": ["VASP then relaxed the perfect cell and three of the defect's structures in HSE06, on the same lattice. The perfect cell's atoms hardly moved. The valence-band top is the perfect cell's highest level, moved by r²SCAN's step from its k-point to the true top. The gap of 5.72 eV is HSE06's by our DFT code on r²SCAN's structure, plus the 0.01 eV by which relaxing widened it at the cell's k-point.", "With r²SCAN, VASP also relaxed the states that are stable or nearly so in a larger supercell, of 144 atoms whose images lie 12.7 Å apart, and corrected them likewise. That changed their energies by −0.12 eV at +1, +0.02 eV at 0 and +0.03 eV at −1. HSE06 wasn't run in that cell, and its energies at those charges are given the same changes.", "As the Fermi level rises through the gap, the defect's charge goes from +1 to −1. (+1/−1) lies 1.24 eV above the valence-band top and 4.48 eV below the conduction-band bottom. It takes more than one electron at once (negative U), and there the charge 0 lies 0.58 eV higher.", "Counting from the valence-band top, the study from r²SCAN's energies, in HSE06's gap of 5.71 eV on r²SCAN's structure, has (+1/−1) at 1.11 eV.", "At a charge of −1, it has 8 O at 2.23 to 2.43 Å, where Zr had 8 O at 2.07 to 2.40 Å. At a charge of +1, it has 7 O at 2.15 to 2.38 Å, where Zr had 8 O at 2.07 to 2.40 Å, and lies 0.3 Å off the site, and one O atom has moved 1.2 Å off its site.", "The defect's own relaxation in HSE06 gained 0.04 eV at +1, 0.02 eV at 0 and 0.00 eV at −1.", "HSE06 often makes so wide a gap too narrow, by a few tenths of an eV or, in the widest, by over 2 eV, so levels may lie further from one edge or both than is given, and one just inside the true gap may be missed.", "The remaining notes are on the crystal's structure and ground state.", "The crystal lies 27 meV per atom above another structure of this formula, a measured one (COD 2300296) in space group P2_1/c."]}, "run_times": {"this_property": ["Our DFT code, r²SCAN single point (6 atoms, 150 k-points): 6 s on 4 vCPUs (Intel Xeon).", "Our DFT code, HSE06 single point with band energies (6 atoms, 72 k-points, bands at 4 k-points): 11 s on 16 vCPUs (AMD EPYC).", "Our DFT code, r²SCAN single point with band energies (6 atoms, 256 k-points, bands at 4 k-points): 9 s on 4 vCPUs (Intel Xeon).", "Our DFT code, r²SCAN DFPT Γ-point phonons, permittivity and Born charges with their ground state (6 atoms, 150 k-points, further k-points of its own for the field's response): 19 s on 4 vCPUs (AMD EPYC).", "pydefect, finite-size charge corrections, 21 runs: 2 to 3 s each on 4 vCPUs, summing to 48 s.", "Its runs, timed or not, include those on the perfect crystal, and the semilocal search for the defect's structures."]}}